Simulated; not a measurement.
{"material": "amorphous SiO₂/largely crystalline HfO₂ with an oxide layer of 75% Gd and 25% Ba", "family": "dipole layers between amorphous silica and largely crystalline hafnia", "design": {"dopant": "Ba", "codopant": "Gd", "share": 75}, "added_cations_1e14_per_cm2": {"Ba": 1.81, "Gd": 5.44}, "method": "Learned potentials made this structure. NEP89 quenched the two films, and PET-MAD relaxed them, and then, with every mass set to 25 u, melted the middle of the stack at 5000 K, held it at 3200 K for 4.5 ps, cooled it to 1400 K in 9 ps and then to 100 K, and relaxed it. r²SCAN in VASP at 420 eV (PAW, Γ point, dipole correction) then relaxed it for up to 12 steps, towards 0.12 eV/Å. Atoms tagged 0 stayed where the potentials put them, and those tagged 2 moved as one body. A threshold shift is the vacuum step of a blank, which is the same stack with a layer of HfO₂, less this stack's. The learned potential is poor for open 4f shells, so it melted Y in place of Gd, and only the DFT relaxation tells the two apart. There Gd is trivalent, with its 4f electrons held in the core, so their levels are left out of the gap. Our DFT code has no PAW file of Eu, Gd or Yb with 4f in the core, so VASP calculated these cells. The undoped ones are our DFT code's.", "check_against_measurements": "This method missed its check: for six elements, differences between mean shifts were 0.32 V off, where 0.25 was allowed and predicting no change gives 0.44. That supports a large change's direction, and not its size. The other quantities are unchecked. No measured shift was compared for Ba. Measured with Gd alone, in other stacks: about −0.35 V from a cap of unknown dose, though +0.11 V without the gate's silicon overlayer (Caraveo-Frescas et al., Applied Physics Letters, 2012).", "limits": "There is no silicon channel, gate metal or fixed charge, and the layer was put at the interface by hand. The potentials have no explicit long-range electrostatics. PET-MAD's energies favour large dipoles more than r²SCAN's do, so it probably exaggerates differences between layers. The slab's free faces can set its gap. The melt's height is fixed by an assumed volume for each oxide, which the added thickness mostly repeats.", "note": "This is one small glass. Its step scatters from glass to glass by 0.6 to 1.2 V, depending on the layer, so only the mean of many is a prediction. A state's shares are of its weight inside VASP's PAW spheres, and another division would give other shares.", "zero_of_the_shifts": "The blank only adds HfO₂ to HfO₂, which should shift nothing, yet its vacuum step lies 0.26 ± 0.05 V from that of the stack with no layer, for an unknown cause. So the zero of these shifts is unsure by about that much, and those from the blank were mostly more negative than the measured ones.", "threshold_shift_of_all_cells_V": {"mean": -0.857, "standard_error": 0.074, "cells": 128, "mean_from_the_stack_with_no_layer": -0.592}, "r2SCAN": {"vacuum_step_hafnia_less_silica_eV": -0.268, "slab_gap_eV": 4.128, "highest_filled_state_shares": {"Si": 0.0, "O": 0.95, "Hf": 0.05, "Gd": 0.0, "Ba": 0.0}, "lowest_empty_state_shares": {"Si": 0.09, "O": 0.27, "Hf": 0.06, "Gd": 0.58, "Ba": 0.0}, "threshold_shift_V": -1.125, "largest_force_left_eV_per_angstrom": 0.312, "dopants": {"Ba": {"effective_coordination_number": 6.69, "oxygen_bond_angstrom": 2.772, "share_of_its_oxygens_on_Si": 0.36, "share_of_its_oxygens_on_Hf": 0.79}, "Gd": {"effective_coordination_number": 5.28, "oxygen_bond_angstrom": 2.306, "share_of_its_oxygens_on_Si": 0.58, "share_of_its_oxygens_on_Hf": 0.5}}, "Si_O_Si_bridges": 40, "oxygens_on_one_Si": 16, "O_O_bonds": 0}, "structure_from_the_learned_potentials": {"cell_angstrom": [10.5, 10.5, 29.0], "elements": "Si O O O O O O O O O Si Si O Si O O O O O Si O O Si Si Si O O Si O O O O O Si Si Si Si O O O Si O Si O O Si O Si O O O O O O O Si Si O O Si O Si Si O O Si O O O O O Si Hf Hf O Hf Hf O O O Hf O Hf O O O O O O O O O O O Hf Hf O O O O O O O O O O O Hf O O O Hf O Hf Hf O Hf O O Hf O Hf Hf O O Hf O O Hf O O Hf Hf O Hf O O O Hf O Hf O O Hf O Gd O Gd Ba O O Gd O O O Gd Ba O Gd O Gd O O", "tags": "0100100000001111101000011001101000111101010101101010101100100110000111101112121222122222222111221122211212211212121112121222111221112121111212211111111111111111111", "positions_angstrom": [[1.001, 0.464, 6.262], [0.567, 9.322, 10.175], [0.733, 9.462, 5.635], [10.414, 1.648, 5.92], [5.538, 6.502, 14.123], [9.079, 9.995, 8.599], [3.467, 5.588, 7.474], [7.79, 6.24, 5.274], [2.524, 7.428, 5.649], [0.857, 7.606, 7.586], [3.625, 1.691, 6.725], [9.263, 5.832, 5.856], [7.813, 2.478, 10.328], [1.932, 6.231, 15.873], [3.878, 0.844, 12.863], [4.947, 8.17, 12.038], [6.909, 7.503, 16.118], [1.061, 4.887, 7.823], [9.967, 3.361, 11.677], [0.24, 6.236, 8.216], [2.949, 3.075, 7.212], [9.174, 3.035, 7.953], [0.988, 7.881, 5.984], [6.386, 7.89, 14.637], [2.902, 3.746, 11.214], [4.939, 6.402, 5.325], [7.831, 2.153, 5.896], [0.359, 1.998, 11.38], [0.307, 6.631, 9.834], [4.55, 7.909, 7.406], [4.928, 1.429, 10.452], [6.599, 3.22, 7.953], [0.977, 0.293, 7.867], [2.572, 4.368, 8.086], [8.386, 3.771, 11.216], [0.034, 10.462, 9.134], [0.545, 7.841, 10.929], [7.15, 9.089, 10.462], [10.41, 6.859, 5.264], [9.867, 7.792, 12.07], [3.802, 6.824, 6.441], [8.313, 4.712, 9.84], [9.294, 2.764, 6.33], [6.197, 1.619, 13.049], [5.089, 1.95, 6.058], [5.601, 8.466, 10.64], [2.961, 4.141, 9.639], [7.906, 3.385, 8.93], [1.924, 2.44, 11.325], [3.947, 0.714, 7.959], [10.205, 8.952, 14.486], [9.305, 6.053, 7.48], [10.45, 1.342, 9.97], [6.349, 5.993, 7.436], [2.324, 4.96, 12.087], [4.931, 1.795, 12.043], [7.565, 9.588, 8.929], [6.233, 4.165, 5.499], [1.954, 7.957, 11.753], [6.339, 5.727, 5.829], [6.504, 0.295, 8.704], [4.963, 0.405, 9.195], [9.339, 7.804, 13.647], [2.498, 0.951, 5.814], [7.126, 8.416, 7.91], [6.422, 2.822, 6.366], [9.533, 4.225, 5.604], [9.487, 6.337, 14.293], [5.641, 7.11, 9.715], [4.344, 3.354, 11.91], [4.566, 9.476, 9.842], [5.906, 7.376, 8.141], [8.902, 3.186, 19.473], [1.12, 9.53, 15.907], [4.815, 2.918, 14.876], [8.736, 6.999, 23.308], [1.754, 3.16, 19.643], [1.732, 8.253, 21.723], [3.767, 1.16, 16.496], [1.735, 0.278, 21.918], [3.485, 9.665, 22.207], [5.234, 8.253, 21.725], [3.45, 3.304, 16.286], [10.488, 5.849, 23.731], [3.485, 3.042, 23.678], [8.735, 5.526, 21.921], [10.485, 8.289, 23.68], [5.233, 3.002, 21.722], [6.981, 3.041, 23.677], [6.984, 8.291, 23.683], [3.486, 0.602, 23.732], [3.594, 9.471, 20.039], [1.662, 10.086, 17.882], [5.572, 1.321, 18.813], [3.485, 4.414, 22.207], [10.485, 9.664, 22.209], [1.84, 3.134, 17.633], [4.813, 3.88, 17.749], [10.486, 3.04, 23.676], [6.984, 0.602, 23.736], [1.735, 3.004, 21.722], [5.195, 9.454, 17.916], [8.383, 1.391, 18.663], [3.486, 5.851, 23.734], [7.001, 3.886, 19.936], [8.734, 8.253, 21.725], [5.237, 0.277, 21.917], [3.624, 0.237, 18.432], [6.66, 0.756, 15.991], [5.234, 5.528, 21.918], [5.452, 9.24, 14.598], [6.984, 9.664, 22.211], [9.388, 3.803, 17.624], [1.736, 6.998, 23.305], [0.206, 2.935, 16.309], [9.616, 6.84, 18.449], [4.956, 0.706, 14.865], [8.734, 0.277, 21.922], [10.28, 9.366, 20.008], [5.236, 1.749, 23.305], [6.984, 9.502, 20.021], [8.735, 1.749, 23.307], [5.234, 6.999, 23.307], [6.983, 5.852, 23.731], [0.169, 1.837, 19.585], [10.199, 0.22, 18.552], [9.603, 3.283, 14.715], [10.486, 0.601, 23.732], [1.736, 1.75, 23.305], [0.068, 4.347, 20.096], [10.458, 0.841, 16.392], [5.26, 8.246, 19.61], [6.983, 4.414, 22.207], [4.152, 6.894, 18.778], [10.486, 4.414, 22.206], [3.264, 1.79, 19.606], [1.816, 3.271, 14.996], [2.475, 9.912, 14.627], [5.093, 3.099, 19.555], [1.738, 5.528, 21.915], [6.919, 0.135, 17.894], [3.481, 8.292, 23.677], [8.734, 3.003, 21.723], [8.546, 8.099, 19.483], [0.616, 5.278, 16.125], [5.497, 6.031, 17.288], [7.759, 8.268, 13.709], [8.921, 5.886, 16.598], [1.657, 7.147, 19.361], [1.655, 7.678, 16.568], [0.298, 0.877, 12.528], [3.581, 6.7, 12.817], [7.653, 4.289, 12.495], [6.848, 7.044, 18.988], [7.063, 4.841, 16.16], [0.523, 4.69, 13.734], [8.56, 0.758, 14.068], [3.416, 4.304, 20.114], [6.411, 4.307, 14.26], [1.99, 6.441, 14.263], [2.127, 10.125, 12.553], [3.321, 5.475, 16.293], [8.66, 9.445, 17.891]]}, "structure_after_r2SCAN": {"cell_angstrom": [10.5, 10.5, 29.0], "elements": "Si O O O O O O O O O Si Si O Si O O O O O Si O O Si Si Si O O Si O O O O O Si Si Si Si O O O Si O Si O O Si O Si O O O O O O O Si Si O O Si O Si Si O O Si O O O O O Si Hf Hf O Hf Hf O O O Hf O Hf O O O O O O O O O O O Hf Hf O O O O O O O O O O O Hf O O O Hf O Hf Hf O Hf O O Hf O Hf Hf O O Hf O O Hf O O Hf Hf O Hf O O O Hf O Hf O O Hf O Gd O Gd Ba O O Gd O O O Gd Ba O Gd O Gd O O", "tags": "0100100000001111101000011001101000111101010101101010101100100110000111101112121222122222222111221122211212211212121112121222111221112121111212211111111111111111111", "positions_angstrom": [[1.001, 0.464, 6.262], [0.579, 9.31, 10.144], [0.733, 9.462, 5.635], [10.414, 1.648, 5.92], [5.441, 6.458, 14.1], [9.079, 9.995, 8.599], [3.467, 5.588, 7.474], [7.79, 6.24, 5.274], [2.524, 7.428, 5.649], [0.857, 7.606, 7.586], [3.625, 1.691, 6.725], [9.263, 5.832, 5.856], [7.806, 2.521, 10.336], [1.653, 6.261, 15.601], [4.151, 0.846, 12.752], [4.817, 8.145, 12.025], [6.91, 7.489, 15.918], [1.061, 4.887, 7.823], [10.009, 3.296, 11.6], [0.24, 6.236, 8.216], [2.949, 3.075, 7.212], [9.174, 3.035, 7.953], [0.988, 7.881, 5.984], [6.291, 7.874, 14.47], [2.846, 3.718, 11.19], [4.939, 6.402, 5.325], [7.831, 2.153, 5.896], [0.395, 1.92, 11.359], [0.282, 6.617, 9.817], [4.55, 7.909, 7.406], [4.955, 1.591, 10.351], [6.599, 3.22, 7.953], [0.977, 0.293, 7.867], [2.572, 4.368, 8.086], [8.45, 3.825, 11.163], [0.032, 10.451, 9.125], [0.539, 7.826, 10.905], [7.099, 9.101, 10.46], [10.41, 6.859, 5.264], [9.842, 7.755, 12.016], [3.802, 6.824, 6.441], [8.367, 4.731, 9.767], [9.294, 2.764, 6.33], [6.444, 2.015, 12.765], [5.089, 1.95, 6.058], [5.542, 8.489, 10.67], [2.928, 4.134, 9.627], [7.906, 3.385, 8.93], [1.984, 2.316, 11.246], [3.947, 0.714, 7.959], [10.018, 8.924, 14.424], [9.305, 6.053, 7.48], [10.431, 1.332, 9.937], [6.349, 5.993, 7.436], [2.143, 4.869, 12.043], [5.063, 1.961, 11.949], [7.565, 9.588, 8.929], [6.233, 4.165, 5.499], [1.984, 7.917, 11.637], [6.339, 5.727, 5.829], [6.504, 0.295, 8.704], [4.972, 0.464, 9.198], [9.181, 7.8, 13.541], [2.498, 0.951, 5.814], [7.126, 8.416, 7.91], [6.422, 2.822, 6.366], [9.533, 4.225, 5.604], [9.199, 6.348, 14.213], [5.587, 7.16, 9.706], [4.314, 3.448, 11.865], [4.522, 9.591, 9.947], [5.906, 7.376, 8.141], [8.622, 3.156, 19.211], [1.023, 9.575, 15.645], [4.678, 2.803, 14.708], [8.442, 6.983, 23.0], [1.469, 3.161, 19.349], [1.439, 8.238, 21.415], [3.436, 1.148, 16.296], [1.442, 0.263, 21.61], [3.191, 9.65, 21.899], [4.941, 8.238, 21.417], [3.186, 3.305, 15.966], [10.194, 5.834, 23.423], [3.191, 3.027, 23.37], [8.442, 5.511, 21.614], [10.191, 8.273, 23.372], [4.94, 2.987, 21.414], [6.687, 3.026, 23.369], [6.691, 8.276, 23.375], [3.193, 0.587, 23.424], [3.324, 9.431, 19.756], [1.426, 10.089, 17.619], [5.279, 1.33, 18.552], [3.192, 4.398, 21.899], [10.191, 9.648, 21.902], [1.613, 3.119, 17.334], [4.472, 3.886, 17.444], [10.192, 3.025, 23.368], [6.69, 0.586, 23.428], [1.442, 2.988, 21.414], [4.921, 9.454, 17.643], [8.131, 1.378, 18.403], [3.192, 5.836, 23.426], [6.71, 3.871, 19.64], [8.44, 8.238, 21.417], [4.943, 0.262, 21.61], [3.369, 0.239, 18.227], [6.447, 0.771, 15.836], [4.94, 5.512, 21.61], [5.322, 9.194, 14.507], [6.691, 9.648, 21.904], [9.18, 3.787, 17.406], [1.443, 6.983, 22.997], [-0.051, 2.942, 16.084], [9.432, 6.856, 18.347], [4.725, 0.632, 14.843], [8.44, 0.262, 21.614], [10.008, 9.398, 19.739], [4.942, 1.733, 22.997], [6.69, 9.522, 19.726], [8.441, 1.734, 22.999], [4.941, 6.983, 23.0], [6.69, 5.837, 23.424], [-0.086, 1.824, 19.262], [9.95, 0.204, 18.259], [9.178, 3.279, 14.573], [10.192, 0.586, 23.424], [1.442, 1.735, 22.997], [-0.216, 4.314, 19.819], [10.268, 0.852, 16.12], [4.996, 8.203, 19.304], [6.69, 4.399, 21.899], [3.904, 6.866, 18.462], [10.192, 4.399, 21.898], [2.984, 1.803, 19.347], [1.492, 3.26, 14.71], [2.431, 9.913, 14.368], [4.797, 3.125, 19.252], [1.444, 5.513, 21.607], [6.666, 0.122, 17.745], [3.187, 8.277, 23.369], [8.44, 2.988, 21.415], [8.292, 8.126, 19.245], [0.39, 5.28, 15.945], [5.225, 6.051, 16.867], [7.607, 8.302, 13.477], [8.682, 5.951, 16.483], [1.428, 7.129, 19.11], [1.482, 7.714, 16.324], [0.369, 0.78, 12.477], [3.475, 6.556, 12.839], [7.904, 4.572, 12.416], [6.613, 7.075, 18.706], [6.877, 4.746, 16.141], [0.151, 4.743, 13.509], [8.44, 0.618, 13.968], [3.118, 4.309, 19.816], [6.656, 4.004, 14.194], [1.605, 6.539, 14.006], [2.359, 10.121, 12.244], [3.08, 5.473, 15.835], [8.41, 9.446, 17.644]]}, "run_times": ["melt and quench of 2 cells with the learned potential PET-MAD, 64 runs (163 atoms): 2,073 to 5,103 s each on 4 vCPUs (AMD EPYC, Intel Xeon).", "r²SCAN relaxation in VASP, 128 runs (163 atoms): 1,079 to 4,768 s each on 16 vCPUs (AMD EPYC, Intel Xeon).", "HSE06 single point in VASP, 4 runs (163 atoms): 1,829 to 2,457 s each on 16 vCPUs (AMD EPYC, Intel Xeon)."]}